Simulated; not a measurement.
{"formula": "WGa4", "space_group": "Im-3m", "property": "plasma frequency and Fermi velocity", "method": {"name": "r²SCAN", "program": "The DFT code and BoltzTraP2 26.3.1", "known_error": "In our tests on 28 metals, its plasma frequencies missed the measured ones by 13% in the median and were mostly too high, most of all in the magnets Fe and FeSn, at 1.7 and 2.6 times the measured."}, "notes": ["BoltzTraP2 interpolated the bands from 511 irreducible k-points. The sums over the Fermi surface are at 300 K, without spin–orbit coupling. The plasma frequency is Drude's, unscreened. All electrons are taken to have one mean free path λ, which isn't calculated. Correlations that make electrons heavier are left out."], "caution": "Some of these results are doubtful; see the notes after them.", "structure": {"cell": {"a": 5.844}, "sites": [["W", "2a", 0, 0, 0], ["Ga", "8c", 0.25, 0.25, 0.25]], "relaxed_in": "r²SCAN", "starting_structure": "a calculated one from the Alexandria database"}, "values": {"plasma_frequency_eV": 1.17, "rms_fermi_velocity_1e5_m_per_s": 4.76, "resistivity_times_mean_free_path_1e-16_ohm_m2": 182}, "ground_state": {"method": "r²SCAN", "program": "dft", "energy_above_hull_meV_per_atom": 0, "magnetic_order": "none"}, "notes_on_the_results": {"notes": ["On their own k-mesh, these sums have 0.046 states per eV and atom at the Fermi level.", "In this method it has few carriers, whose number rests on a slight overlap of the bands, so these figures are only rough."]}, "run_times": {"this_property": ["r²SCAN single point with band energies, 6 runs (5 atoms, 8×8×8 k-mesh): from 7 s (bands at 35 k-points) to 13 s (bands at 320 k-points) on 4 vCPUs (AMD EPYC), summing to 62 s.", "r²SCAN single point with band energies (5 atoms, 8×8×8 k-mesh, bands at 511 k-points): 9 s on 16 vCPUs (AMD EPYC).", "BoltzTraP2, band interpolation and Boltzmann transport, 4 runs (5 atoms, 5 bands): from 4 s (35 irreducible k-points) to 9 s (511 irreducible k-points) on 4 vCPUs (AMD EPYC), summing to 25 s.", "Together these used 8.2 vCPU-minutes."]}}